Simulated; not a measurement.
{"formula": "SrAgAsO4", "space_group": "Cmcm", "property": "point defect", "of": {"defect": "Ag vacancy"}, "method": {"name": "HSE06 supercell at one k-point, with the atoms held where r²SCAN left them after a search in PBEsol, and corrected for its size", "program": "VASP 6.6.1, with our DFT code for the band gap and the permittivities, and pydefect 0.10.1 for the correction", "known_error": "This sort of defect wasn't checked systematically, but donors' levels deeper than 0.1 eV were 0.3 eV from measured ones on average, and anion vacancies' 0.5 eV; it binds localised holes less deeply than our study in r²SCAN, by up to 2 eV in the widest gaps."}, "notes": ["Charges from +1 to −1 were calculated, in a supercell of 84 atoms whose images lie 9.7 Å apart. There, at one mean-value k-point, away from Γ, VASP relaxed seven defect structures with PBEsol, and then, with r²SCAN, the best at each charge that the defect held. A relaxation stops, often at its first step in the second functional, once it is predicted to gain under 4 meV more in the first or 8 meV in the second, and that gain is counted. One that runs out of steps may have up to 50 meV left. The size correction (after Kumagai and Oba) uses a static permittivity of 7.4 to 13.7 by axis.", "The remaining notes are on the crystal's structure and ground state.", "r²SCAN puts Cu's and Ag's filled d levels too high, so such a compound's gap is typically 0.8 to 1.5 eV too narrow, and can close."], "caution": "Some of these results are doubtful; see the notes after them.", "structure": {"cell": {"a": 6.1, "b": 9.677, "c": 7.206}, "sites": [["Ag", "4c", 0, 0.3146, 0.25], ["Sr", "4a", 0, 0, 0], ["As", "4c", 0, 0.647, 0.25], ["O", "8f", 0, 0.2521, 0.5593], ["O", "8g", 0.2231, 0.541, 0.25]], "relaxed_in": "r²SCAN", "starting_structure": "a calculated one, made by putting other elements into a structure from the Materials Project or the Crystallography Open Database and relaxing it with the learned potential PET-OMat"}, "values": {"host_band_gap_eV": 3.12, "stable_charges": [0, -1], "further_charges_may_be_stable": true, "transition_levels": [{"charges": "0/-1", "above_valence_band_eV": null, "below_conduction_band_eV": null}]}, "ground_state": {"method": "r²SCAN", "program": "our DFT code", "energy_above_hull_meV_per_atom": 37, "magnetic_order": "none"}, "notes_on_the_results": {"notes": ["VASP then ran HSE06 on two of the defect's structures and on the perfect cell, with the atoms held. Those are the states that were stable in r²SCAN or might become so, and the hybrid hasn't tested any other charge. The valence-band top is the perfect cell's highest level, moved by r²SCAN's step from its k-point to the true top, and the gap of 3.1 eV is HSE06's by our DFT code.", "As the Fermi level rises through the gap, the defect's charge goes from 0 to −1. (0/−1) isn't settled: at a charge of 0, the study in r²SCAN, with self-interaction taken out, traps its hole, and the hybrid binds it less than that study does, and by under 0.6 eV if at all, on a structure from that study. It isn't known whether the defect can turn positive.", "Counting from the valence-band top, the study from r²SCAN's energies, in the same gap, has (0/−1) at 1.17 eV. That study's energy at a charge of 0 isn't plain r²SCAN's, whose self-interaction tends to spread a carrier. The trapped hole's energy is taken from its orbital, as calculated in the same structure without that carrier.", "At a charge of −1, its 4 nearest O (at first 2.31 to 2.58 Å away) move about 0.15 Å outwards.", "With self-interaction taken out, the study in r²SCAN traps a hole 1.17 eV from the valence-band top, at a charge of 0. Methods can differ by half an eV or more on such a carrier, even on one structure.", "These further numbers aren't settled. A state at a charge of 0 isn't counted, since a carrier is bound less than in r²SCAN with its self-interaction taken out. If it is counted, then by HSE06's own states, at 0 and −1, (0/−1) lies 0.36 eV above the valence-band top.", "No starting structure put a second hole into the first one's distortion, so a state with two may lie lower than any here, which would deepen its level or add one.", "HSE06 often makes so wide a gap too narrow, by a few tenths of an eV or, in the widest, by over 2 eV, so levels may lie further from one edge or both than is given, and one just inside the true gap may be missed."]}, "run_times": {"this_property": ["Our DFT code, r²SCAN single point (14 atoms, 48 k-points): 7 s on 4 vCPUs (Intel Xeon).", "Our DFT code, HSE06 single point with band energies (14 atoms, 48 k-points, bands at 3 k-points): 52 s on 16 vCPUs (AMD EPYC).", "Our DFT code, r²SCAN single point with band energies (14 atoms, 90 k-points, bands at 4 k-points): 12 s on 4 vCPUs (Intel Xeon).", "Our DFT code, r²SCAN DFPT Γ-point phonons, permittivity and Born charges with their ground state (14 atoms, 72 k-points, further k-points of its own for the field's response): 6.0 min on 4 vCPUs (AMD EPYC 7R43).", "pydefect, finite-size charge corrections, 14 runs: 2 to 4 s each on 4 vCPUs, summing to 38 s.", "Its runs, timed or not, include those on the perfect crystal, and the semilocal search for the defect's structures."]}}